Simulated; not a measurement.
{"formula": "CsNa3Hg", "space_group": "P2_1/m", "property": "electric field gradients and quadrupole couplings", "method": {"name": "r²SCAN", "program": "dft", "known_error": "These runs use's own PAW data, which differ from the ground state's."}, "notes": ["The gradients are for atoms at rest. Vzz is the tensor's principal value of largest size. A coupling is the size of eQVzz/h, for the isotope's tabulated quadrupole moment Q (Stone, IAEA, INDC(NDS)-0833, 2021). A site's number counts its element's sites in the structure's order.", "Spin–orbit coupling is left out, which can move the gradients at and beside Hg. In our tests it moved some heavy elements' by next to nothing, and Bi's in Bi₂Se₃ by over half.", "We haven't compared a gradient at Hg with measurement, so the known error doesn't cover it."], "structure": {"cell": {"a": 9.224, "b": 5.035, "c": 9.618, "beta": 105.95}, "sites": [["Cs", "2e", 0.1829, 0.25, 0.1759], ["Na", "2e", 0.1301, 0.25, 0.6351], ["Na", "2e", 0.625, 0.25, 0.099], ["Na", "2e", 0.6231, 0.25, 0.466], ["Hg", "2e", 0.487, 0.25, 0.7475]], "relaxed_in": "r²SCAN", "starting_structure": "a calculated one from the Alexandria database"}, "values": {"sites": {"Cs": {"Vzz_1e21_V_per_m2": -3.92, "asymmetry": 0.19, "isotope": "133Cs", "quadrupole_coupling_size_MHz": 0.325, "highest_NQR_line_MHz": 0.069}, "Na1": {"Vzz_1e21_V_per_m2": 0.3, "asymmetry": 0.68, "isotope": "23Na", "quadrupole_coupling_size_MHz": 0.753, "highest_NQR_line_MHz": 0.405}, "Na2": {"Vzz_1e21_V_per_m2": 0.53, "asymmetry": 0.38, "isotope": "23Na", "quadrupole_coupling_size_MHz": 1.32, "highest_NQR_line_MHz": 0.677}, "Na3": {"Vzz_1e21_V_per_m2": 0.5, "asymmetry": 0.44, "isotope": "23Na", "quadrupole_coupling_size_MHz": 1.25, "highest_NQR_line_MHz": 0.644}, "Hg": {"Vzz_1e21_V_per_m2": -8.37, "asymmetry": 0.4, "Vzz_axis": "at 79° to its shortest bond (to Na)", "isotope": "201Hg", "quadrupole_coupling_size_MHz": 78.3, "highest_NQR_line_MHz": 40.2}}}, "ground_state": {"method": "r²SCAN", "program": "dft", "energy_above_hull_meV_per_atom": 10, "magnetic_order": "none"}, "notes_on_the_results": {"notes": ["At Cs, Na1, Na2 and Na3, a coarser mesh of k-points may change the gradient by up to a quarter, or by 0.04 × 10²¹ V/m² where it is small."]}, "run_times": {"this_property": ["r²SCAN single point with electric field gradients (10 atoms, 972 k-points): 1.8 min on 16 vCPUs (Intel Xeon).", "r²SCAN single point with electric field gradients on a coarser k-mesh as a check (10 atoms, 432 k-points): 66 s on 4 vCPUs (Intel Xeon).", "Together these used 33 vCPU-minutes."]}}